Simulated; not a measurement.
{"formula": "Sn5O6", "space_group": "P2_1/c", "property": "band gap", "method": {"name": "HSE06, without phonons or spin–orbit coupling, but for the values that name the coupling", "program": "dft", "known_error": "In our tests on 31 oxides and halides of Zn, Cd, Ga, In, Ge, Sn or Sb, HSE06's gap was nearly always narrower than the measured one, by 0.55 eV on average."}, "notes": ["HSE06's band edges were sought on its k-mesh, at points where the ground state's bands lie at or near their edges, and where its own levels pointed to a narrower gap. So a place that symmetry doesn't fix is usually taken from those bands, and is only rough.", "The change that spin–orbit coupling makes to the gap is from HSE06 made self-consistent with it.", "Coordinates of k are in the reciprocal axes of the conventional cell."], "structure": {"cell": {"a": 13.536, "b": 4.845, "c": 5.771, "beta": 91.93}, "sites": [["Sn", "2a", 0, 0, 0], ["Sn", "4e", 0.1954, 0.0015, 0.345], ["Sn", "4e", 0.4009, -0.0014, 0.8217], ["O", "4e", 0.0578, 0.1981, 0.2908], ["O", "4e", 0.1386, 0.6808, 0.5363], ["O", "4e", 0.4573, 0.1853, 0.1266]], "relaxed_in": "r²SCAN+rVV10", "starting_structure": "a calculated one from the Materials Project"}, "values": {"band_gap_eV": 2.13, "gap_type": "indirect", "valence_top_at": "near k = (0, 0.19, 0)", "conduction_bottom_at": "near k = (0.5, 0.11, 0)", "least_direct_gap_eV": 2.25, "least_direct_gap_at": "near k = (0, 0.17, 0)", "band_gap_with_spin_orbit_eV": 2.12, "least_direct_gap_with_spin_orbit_eV": 2.24}, "ground_state": {"method": "r²SCAN+rVV10", "program": "dft", "energy_above_hull_meV_per_atom": 38, "band_gap_eV": 1.74, "band_gap_with_spin_orbit_eV": 1.74, "magnetic_order": "none"}, "notes_on_the_results": {"notes": ["At their nearest, the two edges' k-points lie 0.25 Å⁻¹ apart."]}, "run_times": {"this_property": ["HSE06 single point with band energies, 2 runs (22 atoms): 26 s (12 k-points, bands at 3 k-points) and 39 s (24 k-points, bands at 4 k-points) on 16 vCPUs (AMD EPYC).", "HSE06+SOC single point with band energies (22 atoms, 12 k-points, bands at 3 k-points): 5.7 min on 32 vCPUs (Intel Xeon).", "Together these used 3.3 vCPU-hours."]}}